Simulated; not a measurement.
{"formula": "CaTiF6", "space_group": "Fm-3m", "property": "core-level binding energy in X-ray photoemission", "of": {"line": "Ca 2p3/2"}, "method": {"name": "HSE06 without the valence electrons' spin–orbit coupling, with a core electron taken out of one atom in a supercell of 64 atoms, and the valence electrons relaxed (ΔSCF)", "program": "dft", "known_error": "In our tests without moments, this calculation in HSE06 missed 25 measured lines of B to Ti by 0.45 eV on average, mostly on the low side."}, "notes": ["The hole leaves the supercell charged. The DFT code adds 0.98 eV for its periodic images, with the electrons' permittivity of 2.0 that it gives in r²SCAN.", "Counted from the valence band's top, an energy tells as much of that top as of the atom's charge, and a spectrum that is counted from the Fermi level would lie higher.", "The energies are the calculation's own, with no measured line to set their scale. In the supercell, the DFT code's search for a lower state of the electrons was off. Satellites, vibrations and surfaces are left out.", "The remaining notes are on the crystal's structure and ground state.", "A measured crystal that otherwise matches it is reported with a distortion to a lower symmetry, which the calculated one lacks.", "The gap of a halide in r²SCAN is typically 25 to 35% too narrow, by our tests."], "structure": {"cell": {"a": 8.241}, "sites": [["Ca", "4a", 0, 0, 0], ["Ti", "4b", 0.5, 0.5, 0.5], ["F", "24e", 0.2731, 0, 0]], "relaxed_in": "r²SCAN", "starting_structure": "a measured one from the Crystallography Open Database"}, "values": {"binding_energy_from_the_valence_band_top_eV": 341.63, "counted_from": "the valence band's top"}, "ground_state": {"method": "r²SCAN", "program": "dft", "energy_above_hull_meV_per_atom": 0, "magnetic_order": "none"}, "notes_on_the_results": {"notes": ["The same calculation in plain r²SCAN gives 345.22 eV. Part of that difference is the core's own, and alike in all of the element's crystals.", "The remaining notes are on the crystal's structure and ground state.", "The crystal's relaxation began in space group R-3m with 8 atoms in the primitive cell, and ended within 0.03 Å of the higher symmetry of space group Fm-3m."]}, "run_times": {"this_property": ["HSE06 single point (8 atoms, 32 k-points): 18 s on 16 vCPUs (AMD EPYC).", "r²SCAN DFPT permittivity and Born charges with their ground state (8 atoms, 4×4×4 k-mesh): 42 s on 4 vCPUs (Intel Xeon).", "pydefect, image-charge correction: 2 s on 4 vCPUs (AMD EPYC).", "HSE06 ΔSCF core-level binding energy from a ground state and a spin-polarised core-hole run (64 atoms, 4 k-points): 12 min on 16 vCPUs (Intel Xeon).", "r²SCAN single point (8 atoms, 32 k-points): 2 s on 4 vCPUs (Intel Xeon).", "r²SCAN ΔSCF core-level binding energy from a ground state and a spin-polarised core-hole run (64 atoms, 4 k-points): 21 s on 16 vCPUs (AMD EPYC).", "Together these used 3.3 vCPU-hours."]}}